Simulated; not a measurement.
{"formula": "MnZn5", "space_group": "Cm", "property": "plasma frequency and Fermi velocity", "method": {"name": "r²SCAN", "program": "The DFT code and BoltzTraP2 26.3.1", "known_error": "In our tests on 28 metals, its plasma frequencies missed the measured ones by 13% in the median and were mostly too high, most of all in the magnets Fe and FeSn, at 1.7 and 2.6 times the measured."}, "notes": ["BoltzTraP2 interpolated the bands from 2414 irreducible k-points. The sums over the Fermi surface are at 300 K, without spin–orbit coupling. The plasma frequency is Drude's, unscreened. All electrons are taken to have one mean free path λ, which isn't calculated. Correlations that make electrons heavier are left out.", "These are the figures of the magnetic order that is given, and can change much with that order.", "The remaining notes are on the crystal's structure and ground state.", "A non-collinear magnetic order, of which none was calculated, may be lower.", "r²SCAN can give a metal moments that are too large, or that the real one lacks, and can choose the wrong order."], "caution": "The crystal's structure or ground state is in some doubt; see the notes after the results.", "structure": {"cell": {"a": 9.989, "b": 2.738, "c": 6.416, "beta": 105.42}, "sites": [["Mn", "2a", 0, 0, 0], ["Zn", "2a", 0.0514, 0, 0.6093], ["Zn", "2a", 0.3313, 0, 0.6632], ["Zn", "2a", 0.3868, 0, 0.2682], ["Zn", "2a", 0.6653, 0, 0.3321], ["Zn", "2a", 0.7196, 0, 0.9401]], "relaxed_in": "r²SCAN", "starting_structure": "a calculated one from the Alexandria database"}, "values": {"plasma_frequency_eV": 4.13, "rms_fermi_velocity_1e5_m_per_s": 5.11, "resistivity_times_mean_free_path_1e-16_ohm_m2": 16.1, "lowest_plasma_frequency_eV": 3.67, "highest_plasma_frequency_eV": 4.59, "resistivity_times_mean_free_path_along_best_axis_1e-16_ohm_m2": 13.1, "resistivity_times_mean_free_path_along_worst_axis_1e-16_ohm_m2": 20.5}, "ground_state": {"method": "r²SCAN", "program": "dft", "energy_above_hull_meV_per_atom": 33, "magnetic_order": "antiferromagnetic"}, "notes_on_the_results": {"notes": ["The plasma frequency is 4.59 eV along b, 4.09 at 12° from a and 3.67 at 12° from the normal to the ab plane, with a root mean square of 4.13. On their own k-mesh, these sums have 0.35 states per eV and atom at the Fermi level.", "The resistivity times λ is 13.1 × 10⁻¹⁶ Ω m² along b, 16.5 at 13° from a and 20.5 at 13° from the normal to the ab plane, with a harmonic mean of 16.1.", "The remaining notes are on the crystal's structure and ground state.", "Another structure of this formula, one from Alexandria in space group Cmmm, lies 21 meV per atom below the crystal."]}, "run_times": {"this_property": ["r²SCAN single point with band energies, 9 runs (12 atoms, 560 k-points, spin-polarised): from 43 s (bands at 130 k-points) to 93 s (bands at 804 k-points) on 16 vCPUs (AMD EPYC), summing to 11 min.", "BoltzTraP2, band interpolation and Boltzmann transport, 4 runs (12 atoms, 12 bands): from 10 s (130 irreducible k-points) to 50 s (2,414 irreducible k-points) on 4 vCPUs (AMD EPYC), summing to 88 s.", "Together these used 2.9 vCPU-hours."]}}